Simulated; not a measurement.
{"formula": "Pd8Cu2Au3", "space_group": "P2/m", "property": "plasma frequency and Fermi velocity", "method": {"name": "r²SCAN", "program": "The DFT code and BoltzTraP2 26.3.1", "known_error": "In our tests on 28 metals, its plasma frequencies missed the measured ones by 13% in the median and were mostly too high, most of all in the magnets Fe and FeSn, at 1.7 and 2.6 times the measured."}, "notes": ["BoltzTraP2 interpolated the bands from 15893 irreducible k-points. The sums over the Fermi surface are at 300 K, without spin–orbit coupling. The plasma frequency is Drude's, unscreened. All electrons are taken to have one mean free path λ, which isn't calculated. Correlations that make electrons heavier are left out."], "values": {"plasma_frequency_eV": 3.56, "rms_fermi_velocity_1e5_m_per_s": 2.76, "resistivity_times_mean_free_path_1e-16_ohm_m2": 13.6, "lowest_plasma_frequency_eV": 2.99, "highest_plasma_frequency_eV": 3.97, "resistivity_times_mean_free_path_along_best_axis_1e-16_ohm_m2": 10.4, "resistivity_times_mean_free_path_along_worst_axis_1e-16_ohm_m2": 18.8}, "structure": {"cell": {"a": 6.244, "b": 4.01, "c": 8.225, "beta": 102.93}, "sites": [["Pd", "2m", 0.106, 0, 0.6723], ["Pd", "2m", 0.4481, 0, 0.1571], ["Pd", "2n", 0.1644, 0.5, 0.2461], ["Pd", "2n", 0.3864, 0.5, 0.6189], ["Cu", "2m", 0.3114, 0, 0.4267], ["Au", "1a", 0, 0, 0], ["Au", "2n", 0.2734, 0.5, 0.9216]], "relaxed_in": "r²SCAN", "starting_structure": "a calculated one from the Alexandria database"}, "ground_state": {"method": "r²SCAN", "program": "dft", "energy_above_hull_meV_per_atom": 92, "magnetic_order": "none"}, "notes_on_the_results": {"notes": ["The plasma frequency is 3.97 eV along b, 3.66 at 5° from [101] and 2.99 at 11° from [10−1], with a root mean square of 3.56. On their own k-mesh, these sums have 0.98 states per eV and atom at the Fermi level.", "The resistivity times λ is 10.4 × 10⁻¹⁶ Ω m² along b, 14.0 at 14° from [101] and 18.8 at 2° from [10−1], with a harmonic mean of 13.6."]}, "run_times": {"this_property": ["r²SCAN single point with band energies, 45 runs (13 atoms, 240 k-points): from 26 s (bands at 116 k-points) to 84 s (bands at 662 k-points) on 16 vCPUs (Intel Xeon), summing to 39 min.", "BoltzTraP2, band interpolation and Boltzmann transport, 4 runs (13 atoms): from 7 s (11 bands, 116 irreducible k-points) to 26 s (12 bands, 2,028 irreducible k-points) on 4 vCPUs (AMD EPYC), summing to 54 s.", "BoltzTraP2, band interpolation and Boltzmann transport, 2 runs (13 atoms, 12 bands): 83 s (5,577 irreducible k-points) and 14 min (15,893 irreducible k-points) on 32 vCPUs (Intel Xeon).", "Together these used 18 vCPU-hours."]}}